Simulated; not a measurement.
{"series": "Permittivity and gap: rock-salt MgO with n times 2 B for Mg and 1 Mg vacancy, in the lowest arrangement found, stress-free", "what_changes": "the share", "about": "These values are gathered from the members' own records, and the series may have further members that aren't given here. A pair of members is compared in the methods that have both. The methods disagree on it if two put it in opposite orders, each by more than any stated margin, and it's otherwise too close to tell if one is within that margin. Signs are counted likewise. A percentage is null where the mean size is within the margin. Agreement between methods doesn't show that they're right.", "quantities": [{"quantity": "1000 over the mean static permittivity", "methods_and_checks": [{"for": ["n = 0"], "about": "DFT in VASP at 0 K, in small ordered cells, from structures that the learned potential PET-MAD proposed. Each functional has its own relaxations. Of the checks against measurements that bear on such cells, r²SCAN+rVV10 passed 2 and missed none, as the members' records say. Measured films of about Mg₁₃Be₃O₁₆ have a permittivity of 18 (Lee and others), nearly twice MgO's, which this method misses: r²SCAN+rVV10 gives about 9.6, against MgO's 9.5."}, {"for": ["n = 1 in 16 formula units, Mg₁₃B₂O₁₆", "n = 2 in 16 formula units, Mg₁₀B₄O₁₆"], "about": "DFT in VASP at 0 K, in small ordered cells, from structures that the learned potential PET-MAD proposed. Each functional has its own relaxations. Of the checks against measurements that bear on such cells, r²SCAN+rVV10 passed 2 and missed 1, as the members' records say. It missed the check of changes with doping and alloying. A doped cell is one arrangement in one shape of cell, either of which can decide the sign of a change. Measured films of about Mg₁₃Be₃O₁₆ have a permittivity of 18 (Lee and others), nearly twice MgO's, which this method misses: r²SCAN+rVV10 gives about 9.6, against MgO's 9.5."}], "members": [{"member": "n = 0", "r²SCAN+rVV10": 105.7, "PBEsol": 99.1, "LDA": 106.3}, {"member": "n = 1 in 16 formula units, Mg₁₃B₂O₁₆", "note": "By formal charges, its ions' shifts give a polarisation in µC/cm² of 32.2 in r²SCAN+rVV10, 32.5 in PBEsol and 32.8 in the LDA.", "r²SCAN+rVV10": 107.0, "PBEsol": 99.5, "LDA": 107.6}, {"member": "n = 2 in 16 formula units, Mg₁₀B₄O₁₆", "note": "By formal charges, its ions' shifts give a polarisation in µC/cm² of 62.9 in r²SCAN+rVV10, 62.7 in PBEsol and 64 in the LDA. Its own record lists a doubt.", "r²SCAN+rVV10": 135.2, "PBEsol": 127.6, "LDA": 134.5}], "agreement": {"margin": 0.9, "all methods": {"on_each_member's_sign": {"agree": 3, "disagree": 0}, "on_each_pair's_order": {"agree": 2, "disagree": 0, "too_close_to_tell": 1}}, "PBEsol against r²SCAN+rVV10": {"on_each_member's_sign": {"agree": 3, "disagree": 0}, "on_each_pair's_order": {"agree": 2, "disagree": 0, "too_close_to_tell": 1}, "mean_difference": -7.23, "mean_absolute_difference_as_percent_of_the_mean_size": 6.2, "mean_absolute_difference_in_changes_between_members_as_percent_of_their_mean_size": 3.4}, "LDA against r²SCAN+rVV10": {"on_each_member's_sign": {"agree": 3, "disagree": 0}, "on_each_pair's_order": {"agree": 3, "disagree": 0}, "mean_difference": 0.167, "mean_absolute_difference_as_percent_of_the_mean_size": 0.5, "mean_absolute_difference_in_changes_between_members_as_percent_of_their_mean_size": 4.4}}}, {"quantity": "the permittivity between fields of ±1 MV/cm along the most polarisable axis", "methods_and_checks": [{"for": ["n = 0"], "about": "DFT in VASP at 0 K, in small ordered cells, from structures that the learned potential PET-MAD proposed. Each functional has its own relaxations. For such cells it has no check against measurements."}, {"for": ["n = 1 in 16 formula units, Mg₁₃B₂O₁₆", "n = 2 in 16 formula units, Mg₁₀B₄O₁₆"], "about": "DFT in VASP at 0 K, in small ordered cells, from structures that the learned potential PET-MAD proposed. Each functional has its own relaxations. For such cells it has no check against measurements. A doped cell is one arrangement in one shape of cell, either of which can decide the sign of a change."}], "members": [{"member": "n = 0", "r²SCAN+rVV10": 9.47, "PBEsol": 10.1, "LDA": 9.4}, {"member": "n = 1 in 16 formula units, Mg₁₃B₂O₁₆", "r²SCAN+rVV10": 11.3, "PBEsol": 12.3, "LDA": 11.2}, {"member": "n = 2 in 16 formula units, Mg₁₀B₄O₁₆", "note": "Its own record lists a doubt.", "r²SCAN+rVV10": 7.61, "PBEsol": 8.05, "LDA": 7.64}], "agreement": {"margin": 0.3, "all methods": {"on_each_member's_sign": {"agree": 3, "disagree": 0}, "on_each_pair's_order": {"agree": 3, "disagree": 0}}, "PBEsol against r²SCAN+rVV10": {"on_each_member's_sign": {"agree": 3, "disagree": 0}, "on_each_pair's_order": {"agree": 3, "disagree": 0}, "mean_difference": 0.69, "mean_absolute_difference_as_percent_of_the_mean_size": 7.3, "mean_absolute_difference_in_changes_between_members_as_percent_of_their_mean_size": 15.2}, "LDA against r²SCAN+rVV10": {"on_each_member's_sign": {"agree": 3, "disagree": 0}, "on_each_pair's_order": {"agree": 3, "disagree": 0}, "mean_difference": -0.0467, "mean_absolute_difference_as_percent_of_the_mean_size": 0.7, "mean_absolute_difference_in_changes_between_members_as_percent_of_their_mean_size": 3.5}}}, {"quantity": "the gap, in eV", "methods_and_checks": [{"for": ["n = 0"], "about": "DFT in VASP at 0 K, in small ordered cells, from structures that the learned potential PET-MAD proposed. Each functional has its own relaxations, but for the hybrids and any G₀W₀, which are on the r²SCAN+rVV10 structures. Of the checks against measurements that bear on such cells, HSE06 passed 1 and missed none, as the members' records say."}, {"for": ["n = 1 in 16 formula units, Mg₁₃B₂O₁₆", "n = 2 in 16 formula units, Mg₁₀B₄O₁₆"], "about": "DFT in VASP at 0 K, in small ordered cells, from structures that the learned potential PET-MAD proposed. Each functional has its own relaxations, but for the hybrids and any G₀W₀, which are on the r²SCAN+rVV10 structures. Of the checks against measurements that bear on such cells, HSE06 passed 1 and missed none, as the members' records say. A doped cell is one arrangement in one shape of cell, either of which can decide the sign of a change."}], "members": [{"member": "n = 0", "r²SCAN+rVV10": 5.75, "PBEsol": 4.65, "LDA": 5.04, "HSE06": 6.66, "dielectric-dependent hybrid": 8.11, "G₀W₀": 7.8}, {"member": "n = 1 in 16 formula units, Mg₁₃B₂O₁₆", "r²SCAN+rVV10": 5.12, "PBEsol": 4.17, "LDA": 4.46, "HSE06": 6.15, "dielectric-dependent hybrid": 7.66}, {"member": "n = 2 in 16 formula units, Mg₁₀B₄O₁₆", "note": "Its own record lists a doubt.", "r²SCAN+rVV10": 5.03, "PBEsol": 4.29, "LDA": 4.4, "HSE06": 6.23, "dielectric-dependent hybrid": 8.0}], "agreement": {"margin": 0.02, "all methods": {"on_each_member's_sign": {"agree": 3, "disagree": 0}, "on_each_pair's_order": {"agree": 2, "disagree": 1}}, "PBEsol against r²SCAN+rVV10": {"on_each_member's_sign": {"agree": 3, "disagree": 0}, "on_each_pair's_order": {"agree": 2, "disagree": 1}, "mean_difference": -0.93, "mean_absolute_difference_as_percent_of_the_mean_size": 17.5, "mean_absolute_difference_in_changes_between_members_as_percent_of_their_mean_size": 50.0}, "LDA against r²SCAN+rVV10": {"on_each_member's_sign": {"agree": 3, "disagree": 0}, "on_each_pair's_order": {"agree": 3, "disagree": 0}, "mean_difference": -0.667, "mean_absolute_difference_as_percent_of_the_mean_size": 12.6, "mean_absolute_difference_in_changes_between_members_as_percent_of_their_mean_size": 11.1}, "HSE06 against r²SCAN+rVV10": {"on_each_member's_sign": {"agree": 3, "disagree": 0}, "on_each_pair's_order": {"agree": 2, "disagree": 1}, "mean_difference": 1.05, "mean_absolute_difference_as_percent_of_the_mean_size": 19.7, "mean_absolute_difference_in_changes_between_members_as_percent_of_their_mean_size": 40.3}, "dielectric-dependent hybrid against r²SCAN+rVV10": {"on_each_member's_sign": {"agree": 3, "disagree": 0}, "on_each_pair's_order": {"agree": 2, "disagree": 1}, "mean_difference": 2.62, "mean_absolute_difference_as_percent_of_the_mean_size": 49.5, "mean_absolute_difference_in_changes_between_members_as_percent_of_their_mean_size": 84.7}}}]}